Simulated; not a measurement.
{"formula": "ScAu", "space_group": "Pm-3m", "property": "relaxed structure and ground state", "method": {"name": "rev-vdW-DF2", "program": "VASP 6.6.1", "in_general": "The crystal is relaxed with density functional theory in VASP, a plane-wave PAW code, using rev-vdW-DF2, a nonlocal van der Waals functional, with spin. DFT starts from a learned potential's guess (PET-MAD or PET-OMat) where that lies near the starting structure, and from the starting structure too where the guess goes far. A few collinear magnetic orders are tried wherever a moment survives, and the relaxation keeps the starting symmetry unless such an order lowers it. All this is at 0 K, for perfectly ordered crystals, without zero-point energy, spin–orbit coupling or a Hubbard U. VASP gives the energies, forces and stresses, and our own optimiser moves the atoms and the cell, with the stress corrected for the finite cutoff."}, "values": {"volume_Å3_per_atom": 19.26, "density_g_per_cm3": 10.43, "formation_energy_eV_per_atom": -0.847, "band_gap_eV": 0.0, "magnetic_order": "none"}, "structure": {"cell": {"a": 3.377}, "sites": [["Sc", "1a", 0, 0, 0], ["Au", "1b", 0.5, 0.5, 0.5]], "relaxed_in": "rev-vdW-DF2", "starting_structure": "a measured one from the Crystallography Open Database", "before_relaxation": {"space_group": "Pm-3m", "cell": {"a": 3.37}, "sites": [["Sc", "1a", 0, 0, 0], ["Au", "1b", 0.5, 0.5, 0.5]]}}, "measured": ["Measured at an unlisted temperature: a = 3.370 Å (Transactions of the Metallurgical Society of AIME 224, 1082, 1962; COD 1510291). The relaxed volume is 0.6% larger."], "notes_on_the_results": {"notes": ["Relaxed ScAu: space group Pm-3m, 2 atoms in the primitive cell, 19.26 Å³ per atom, 10.43 g/cm³", "Neighbours: Sc has 8 Au at 2.92 Å and 6 Sc at 3.38 Å. Au has 8 Sc at 2.92 Å and 6 Au at 3.38 Å.", "Formation energy: −0.847 eV per atom, from hcp Sc (space group P6_3/mmc) and fcc Au (space group Fm-3m).", "Magnetism: no moments. No lower state came from starting with parallel or opposed spins.", "Band gap (rev-vdW-DF2): none, so it is a metal. The density of states at the Fermi level, averaged over about 0.1 eV, is 0.75 per eV per atom."]}, "run_times": {"this_calculation": ["VASP, rev-vdW-DF2 single point, 7 runs (light settings): from 12 s (2 atoms, 108 k-points, spin-polarised) to 67 s (4 atoms, 512 k-points, spin-polarised) on 16 vCPUs, summing to 3.5 min.", "The learned potential PET-OMat, finite-difference Hessian to precondition DFT's relaxation, 2 runs (2 atoms): 9 to 10 s each on 4 vCPUs (AMD EPYC).", "VASP, rev-vdW-DF2 relaxation, 2 runs (2 atoms, 3 steps): 33 s (1,372 k-points) and 41 s (2,916 k-points) on 16 vCPUs.", "VASP, rev-vdW-DF2 single point with band energies (2 atoms, 1,024 k-points, bands at 118 k-points): 28 s on 16 vCPUs (AMD EPYC).", "Together these used 84 vCPU-minutes."]}}